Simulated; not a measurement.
{"formula": "Sr2MgMoO6", "space_group": "I4/m", "property": "lattice thermal conductivity", "of": {"temperature_K": 300}, "method": {"name": "the phonons' Boltzmann equation with three-phonon, four-phonon and isotope scattering, and wave-like tunnelling between branches, on forces from r²SCAN", "program": "The DFT code, phono3py 4.13 and FourPhonon 1.3, with our own scripts for the force constants", "known_error": "In our test of r²SCAN near 300 K on 7 crystals with such strongly damped phonons, it was typically a factor of 1.4 from the measured value, and mostly too low."}, "notes": ["The conductivity is a mean over directions, for the perfect lattice as it is at 0 K, whether or not that survives to this temperature.", "The force constants were fitted to the forces in 128 randomly displaced supercells, with Born charges found by perturbation theory with r²SCAN.", "The strongest bonds set the cubic forces' share, which says little of a loosely held atom.", "The carriers' medians are weighted by the heat that each mode carries, and that of the free path needn't be the product of the other two. These medians follow whichever modes still carry the heat, so more scattering can raise them.", "Branches are counted from the lowest at each wavevector.", "The phonons' mesh has 810 wavevectors, and a listed mode's share of the heat is that of all its equivalent wavevectors together. The modes nearest Γ also stand for the longer waves that the mesh misses, so their shares, and those of the lowest frequencies, depend on the mesh. The four-phonon rates are sampled at random, so the lifetime and share of a mode that is scattered mostly that way can be far off.", "Tunnelling between branches is in the conductivity, and is left out of the shares of the heat and of the medians.", "The grains' walls are taken to scatter every phonon. The values by axis within one grain have the bulk crystal's tunnelling.", "An element's sites are numbered in the order in which the structure lists them.", "Wavevectors q are in the reciprocal axes of the conventional cell.", "The remaining notes are on the crystal's structure and ground state.", "A measured crystal that otherwise matches it is reported with a distortion to a lower symmetry, which the calculated one lacks.", "The gap in r²SCAN is typically 20 to 30% too narrow, by our tests."], "caution": "Some of these results are doubtful; see the notes after them.", "structure": {"cell": {"a": 5.559, "c": 7.959}, "sites": [["Sr", "4d", 0, 0.5, 0.25], ["Mg", "2a", 0, 0, 0], ["Mo", "2b", 0, 0, 0.5], ["O", "4e", 0, 0, 0.259], ["O", "8h", 0.2239, 0.2946, 0]], "relaxed_in": "r²SCAN", "starting_structure": "a measured one from the Crystallography Open Database"}, "values": {"conductivity_W_per_m_K": 2.5, "conductivity_by_axis_W_per_m_K": {"a": 2.4, "b": 2.4, "c": 2.6}, "isotopically_pure_conductivity_W_per_m_K": 2.5, "conductivity_in_100_nm_grains_W_per_m_K": 2.3, "conductivity_by_axis_within_one_100_nm_grain_W_per_m_K": {"a": 2.2, "b": 2.2, "c": 2.5}, "frequency_below_which_heat_is_carried_in_100_nm_grains_cm-1": {"50%": 135, "90%": 378}, "percent_of_heat_by_the_lowest_three_branches_in_100_nm_grains": 38, "lattice_thermal_diffusivity_mm2_per_s": 0.94, "isochoric_heat_capacity_MJ_per_m3_K": 2.65, "heat_carriers": {"median_free_path_nm": 2.1, "median_speed_km_per_s": 2.7, "median_lifetime_ps": 0.92, "percent_of_heat_capacity_that_carries_half_the_heat": 7.1}, "frequency_below_which_heat_is_carried_cm-1": {"50%": 108, "90%": 373}, "percent_of_heat_by_frequency_cm-1": {"0 to 50": 19, "50 to 100": 28, "100 to 150": 10, "150 to 200": 13, "200 to 250": 7, "250 to 300": 3, "300 to 350": 6, "350 to 400": 8, "400 to 450": 3, "over 450": 4}, "percent_of_heat_by_branch": {"1": 12, "2": 22, "3": 9, "4": 6, "5": 4, "6": 2, "7 to 30": 46}, "modes_that_carry_the_most_heat": [{"branch": 2, "at": "q = (1/9, 0, 0)", "equivalent_wavevectors": 4, "frequency_cm-1": 26, "speed_km_per_s": 3.8, "lifetime_ps": 27, "percent_of_heat": 5.3}, {"branch": 3, "at": "q = (1/9, 0, 0)", "equivalent_wavevectors": 4, "frequency_cm-1": 46, "speed_km_per_s": 6.6, "lifetime_ps": 4.6, "percent_of_heat": 2.8}, {"branch": 3, "at": "q = (0, 0, 1/5)", "equivalent_wavevectors": 2, "frequency_cm-1": 56, "speed_km_per_s": 6.2, "lifetime_ps": 7.2, "percent_of_heat": 2.6}, {"branch": 4, "at": "q = (1/9, 1/9, 0)", "equivalent_wavevectors": 4, "frequency_cm-1": 63, "speed_km_per_s": 6.2, "lifetime_ps": 3.9, "percent_of_heat": 1.9}, {"branch": 2, "at": "q = (1/9, 0, 1/5)", "equivalent_wavevectors": 8, "frequency_cm-1": 39, "speed_km_per_s": 3.3, "lifetime_ps": 5.7, "percent_of_heat": 1.8}, {"branch": 2, "at": "q = (1/9, 1/9, 1/5)", "equivalent_wavevectors": 8, "frequency_cm-1": 49, "speed_km_per_s": 3.5, "lifetime_ps": 6.0, "percent_of_heat": 1.8}, {"branch": 2, "at": "q = (1/9, 1/9, 0)", "equivalent_wavevectors": 4, "frequency_cm-1": 37, "speed_km_per_s": 3.7, "lifetime_ps": 9.3, "percent_of_heat": 1.6}, {"branch": 1, "at": "q = (1/9, 0, 1/5)", "equivalent_wavevectors": 8, "frequency_cm-1": 38, "speed_km_per_s": 3.2, "lifetime_ps": 4.7, "percent_of_heat": 1.4}], "heat_capacity_weighted_anharmonic_linewidth_percent_of_frequency": 4.1, "cubic_forces_at_classical_thermal_displacements_percent_of_harmonic": 15, "four_phonon_percent_of_heat_carrying_phonons_scattering": 18, "tunnelling_percent_of_conductivity": 19}, "ground_state": {"method": "r²SCAN", "program": "dft", "energy_above_hull_meV_per_atom": 0, "magnetic_order": "none"}, "notes_on_the_results": {"notes": ["The conductivity would be 22% higher without four-phonon scattering, and 2% lower in the relaxation-time approximation.", "Our own correction for the longest sound waves, which phono3py's mesh samples poorly, gives 7% of the conductivity.", "Tunnelling isn't calculated again for the mean values without four-phonon scattering, with one isotope of each element and in grains, but is held at 0.46 W/(m K).", "By the fitted force constants, the lowest optical mode at Γ is 47 cm⁻¹, with 94% of its kinetic energy on O (51% on O1 and 43% on O2); and the lowest mode of the waves that double the cell, at q = (1/2, 1/2, 0), is 43 cm⁻¹, with 71% of its kinetic energy on O (36% on O1 and 35% on O2) and 29% on Sr. But a separate calculation by frozen waves gave 33 cm⁻¹ for the lowest optical mode at Γ. So at least one of the two calculations is off there, and the conductivity may be too.", "At 300 K its phonons are strongly damped. Heat then also shifts their frequencies, which is left out, and can change the value by a third or more.", "A separate calculation of its harmonic spectrum, by frozen waves, found no imaginary mode at its own wavevectors.", "The remaining notes are on the crystal's structure and ground state.", "The crystal's relaxation began in space group P-1 with 10 atoms in the primitive cell, and ended within 0.03 Å of the higher symmetry of space group I4/m."]}, "run_times": {"this_property": ["Drawing of randomly displaced supercells: 2 s on 4 vCPUs (AMD EPYC).", "r²SCAN single point, 118 runs: from 9 s (30 atoms, 9 k-points) to 36 s (50 atoms, 2×2×2 k-mesh) on 4 vCPUs (AMD EPYC), summing to 39 min.", "r²SCAN single point, 14 runs (50 atoms): from 11 s to 19 s (both of those: 9 k-points) on 16 vCPUs (AMD EPYC), summing to 3.1 min.", "r²SCAN DFPT permittivity and Born charges with their ground state (10 atoms, 5×5×5 k-mesh, further k-points of its own for the field's response): 16 s on 16 vCPUs (AMD EPYC).", "phono3py and FourPhonon, phonon Boltzmann transport with three-phonon scattering and randomly sampled four-phonon processes, after a fit of force constants to given forces (10 atoms, 810 three-phonon q-points): 3.3 min on 16 vCPUs (AMD EPYC).", "Together these used 4.4 vCPU-hours."]}}